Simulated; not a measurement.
{"formula": "Tl2Ag2HfSe4", "space_group": "C2/m", "property": "relaxed structure and formation energy", "method": {"name": "r²SCAN+rVV10", "program": "our DFT code"}, "notes": ["A learned potential took the relaxation's first steps, and DFT finished it. No distortion of lower symmetry was looked for, except any that an order of spins or orbitals brings, so the crystal may be unstable against one.", "The values with spin–orbit coupling rest on a further run, with no atom moved. All the others leave it out. In our tests on six compounds, our DFT code and VASP differed by 0.01 eV per atom on average in the coupling's effect on the formation energy.", "The hull is built from a list of measured and predicted phases of these elements, in the same method. Most of those were relaxed by a learned potential and then loosely by DFT, which in a few left the potential's cell as it was.", "In our tests the cohesive energies of 22 transition metals missed by 0.4 eV per atom on average, and a compound carries its elements' errors in proportion.", "Without spin–orbit coupling, which lowers free atoms of Tl, Pb, Bi and Po, the cohesive energy is too high.", "A label such as Se1 counts that element's sites, in the structure's order.", "Our list of phases has no other structure of this formula, so none was compared.", "r²SCAN+rVV10 puts Cu's and Ag's filled d levels too high, so such a compound's gap is typically 0.6 to 1.1 eV too narrow, and can close."], "structure": {"cell": {"a": 15.332, "b": 3.984, "c": 7.837, "beta": 111.56}, "sites": [["Tl", "4i", 0.1404, 0, 0.5806], ["Ag", "4i", 0.319, 0, 0.0352], ["Hf", "2a", 0, 0, 0], ["Se", "4i", 0.1876, 0, 0.2025], ["Se", "4i", 0.4963, 0, 0.2341]], "relaxed_in": "r²SCAN+rVV10", "before_relaxation": {"source": "a calculated one from the Alexandria database", "space_group": "C2/m", "cell": {"a": 15.411, "b": 4.04, "c": 8.016, "beta": 111.38}, "sites": [["Tl", "4i", 0.1412, 0, 0.5845], ["Ag", "4i", 0.3207, 0, 0.0327], ["Hf", "2a", 0, 0, 0], ["Se", "4i", 0.1876, 0, 0.2], ["Se", "4i", 0.4978, 0, 0.2309]]}}, "values": {"formation_energy_eV_per_atom": -0.706, "energy_above_hull_meV_per_atom": 22, "cohesive_energy_eV_per_atom": 3.88, "band_gap_eV": 0.76, "gap_is_direct": false, "least_direct_gap_eV": 0.81, "density_g_per_cm3": 8.35, "volume_Å3_per_atom": 24.74, "magnetic_order": "none", "formation_energy_with_spin_orbit_eV_per_atom": -0.672, "band_gap_with_spin_orbit_eV": 0.71, "least_direct_gap_with_spin_orbit_eV": 0.78, "dimensions_of_bonding": 3, "is_polar": false, "nearest_neighbours_Å": {"Ag–Se": 2.59, "Hf–Se": 2.72, "Tl–Se": 3.24}, "neighbours": {"Tl": "7 Se at 3.24 to 3.57 Å and 2 Ag at 3.47 Å", "Ag": "4 Se (1 at 2.59, 2 at 2.70 and 1 at 2.78 Å), 2 Ag at 2.81 Å and 2 Tl at 3.47 Å [AgSe₄ tetrahedron, angles 95 to 120°]", "Hf": "6 Se (4 at 2.72 and 2 at 2.73 Å) [HfSe₆ octahedron, angles 83 to 97°]", "Se1": "3 Ag (2 at 2.70 and 1 at 2.78 Å), 1 Hf at 2.73 Å and 3 Tl (2 at 3.24 and 1 at 3.30 Å)", "Se2": "1 Ag at 2.59 Å, 2 Hf at 2.72 Å and 4 Tl (2 at 3.44 and 2 at 3.57 Å)"}, "shortest_distances_of_other_pairs_Å": {"Ag–Hf": 3.51, "Tl–Tl": 3.98, "Hf–Hf": 3.98}, "lowest_mixture_of_other_formulas": [{"formula": "TlAgHfSe3", "space_group": "Pnma", "share_of_atoms": 0.667, "formation_energy_eV_per_atom": -0.941, "structure_is_from": "OQMD"}, {"formula": "TlAgSe", "space_group": "Pnma", "share_of_atoms": 0.333, "formation_energy_eV_per_atom": -0.304, "structure_is_from": "the Materials Project"}], "energy_above_that_mixture_meV_per_atom": 22}, "notes_on_the_results": {"notes": ["Through its 7 Se, Tl shares faces with 3 Tl and 1 Hf, edges with 4 Tl, 3 Ag and 1 Hf, and corners with 7 Ag and 6 Hf. Through its 4 Se, Ag shares edges with 3 Tl, 2 Ag and 2 Hf, and corners with 7 Tl, 2 Ag (Ag–Se–Ag 95°) and 1 Hf. Through its 6 Se, Hf shares faces with 2 Tl, edges with 2 Tl, 4 Ag and 2 Hf, and corners with 12 Tl and 2 Ag.", "The formation energy is relative to hcp Tl, fcc Ag, hcp Hf and trigonal Se.", "No moments survive from a start with parallel spins.", "The band gap is indirect, from the zone-boundary point k = (1, 0, 0) to the zone-boundary point k = (0, 0, 0.5). The least direct gap lies at Γ. Here k is in the reciprocal axes of the conventional cell."], "on_the_method": {"known_error": "On compounds with a large volume per atom in our tests, it missed measured formation enthalpies by 0.06 eV per atom and volumes by 1.7% on average. Its competing phases and elements may have used any of our builds. Put on one zero, their energies agreed within 0.13 meV per atom in nine of ten, but about one magnetic run in fifty ended in another state."}}, "run_times": {"relaxation_and_ground_state": ["The learned potential PET-MAD, first guess at the structure, which DFT may not use (9 atoms): 9 s on 4 vCPUs (AMD EPYC).", "Our DFT code, r²SCAN+rVV10 single point, 3 runs (9 atoms): from 9 s (60 k-points) to 30 s (192 k-points) on 4 vCPUs (Intel Xeon), summing to 61 s.", "Our DFT code, r²SCAN+rVV10 relaxation, 2 runs (9 atoms): 16 s (80 k-points, 7 steps) and 16 s (200 k-points, 2 steps) on 16 vCPUs (Intel Xeon).", "Our DFT code, r²SCAN+rVV10 single point with band energies (9 atoms, 108 k-points, bands at 178 k-points): 20 s on 16 vCPUs (Intel Xeon).", "Our DFT code, r²SCAN+rVV10 single point with band energies (9 atoms, 108 k-points, bands at 35 k-points): 23 s on 4 vCPUs (Intel Xeon).", "Our DFT code, r²SCAN+rVV10+SOC single point with band energies (9 atoms, 60 k-points, bands at 8 k-points): 13 s on 16 vCPUs (Intel Xeon).", "Together these used 24 vCPU-minutes."]}}